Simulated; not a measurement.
{"material": "amorphous SiO₂/largely crystalline HfO₂ with an oxide layer of 75% Be and 25% Th", "family": "dipole layers between amorphous silica and largely crystalline hafnia", "design": {"dopant": "Be", "codopant": "Th", "share": 25}, "added_cations_1e14_per_cm2": {"Be": 5.44, "Th": 1.81}, "method": "Learned potentials made this structure. NEP89 quenched the two films, and PET-MAD relaxed them, and then, with every mass set to 25 u, melted the middle of the stack at 5000 K, held it at 3200 K for 4.5 ps, cooled it to 1400 K in 9 ps and then to 100 K, and relaxed it. r²SCAN at 500 eV (PAW, Γ point, dipole correction) then relaxed it for up to 12 steps, towards 0.12 eV/Å. Atoms tagged 0 stayed where the potentials put them, and those tagged 2 moved as one body. The undoped stacks' and crystalline oxides' values were calculated beforehand in the DFT code, with the same PAW files. A threshold shift is the vacuum step of a blank, which is the same stack with a layer of HfO₂, less this stack's.", "check_against_measurements": "This method missed its check: for six elements, differences between mean shifts were 0.32 V off, where 0.25 was allowed and predicting no change gives 0.44. That supports a large change's direction, and not its size. The other quantities are unchecked. No measured shift was compared for Be. No measured shift was compared for Th.", "limits": "There is no silicon channel, gate metal or fixed charge, and the layer was put at the interface by hand. The potentials have no explicit long-range electrostatics. PET-MAD's energies favour large dipoles more than r²SCAN's do, so it probably exaggerates differences between layers. The slab's free faces can set its gap. The melt's height is fixed by an assumed volume for each oxide, which the added thickness mostly repeats.", "note": "This is one small glass. Its step scatters from glass to glass by 0.6 to 1.2 V, depending on the layer, so only the mean of many is a prediction. A state's shares are as the DFT code divides it among the atoms, and another division would give other shares.", "zero_of_the_shifts": "The blank only adds HfO₂ to HfO₂, which should shift nothing, yet its vacuum step lies 0.26 ± 0.05 V from that of the stack with no layer, for an unknown cause. So the zero of these shifts is unsure by about that much, and those from the blank were mostly more negative than the measured ones. This layer's mean shift is negative from the blank and positive from the stack with no layer, so the calculation doesn't show which way it moves a threshold.", "threshold_shift_of_all_cells_V": {"mean": -0.109, "standard_error": 0.065, "cells": 127, "mean_from_the_stack_with_no_layer": 0.157}, "r2SCAN": {"vacuum_step_hafnia_less_silica_eV": -1.622, "slab_gap_eV": 4.253, "highest_filled_state_shares": {"Si": 0.04, "O": 0.95, "Hf": 0.01, "Be": 0.0, "Th": 0.0}, "lowest_empty_state_shares": {"Si": 0.01, "O": 0.38, "Hf": 0.56, "Be": 0.01, "Th": 0.04}, "threshold_shift_V": 0.23, "largest_force_left_eV_per_angstrom": 0.223, "dopants": {"Be": {"effective_coordination_number": 3.2, "oxygen_bond_angstrom": 1.584, "share_of_its_oxygens_on_Si": 0.07, "share_of_its_oxygens_on_Hf": 0.79}, "Th": {"effective_coordination_number": 5.55, "oxygen_bond_angstrom": 2.35, "share_of_its_oxygens_on_Si": 0.18, "share_of_its_oxygens_on_Hf": 0.82}}, "Si_O_Si_bridges": 46, "oxygens_on_one_Si": 4, "O_O_bonds": 0}, "structure_from_the_learned_potentials": {"cell_angstrom": [10.5, 10.5, 28.0], "elements": "Si O O O O O O O O O Si Si O Si O O O O O Si O O Si Si Si O O Si O O O O O Si Si Si Si O O O Si O Si O O Si O Si O O O O O O O Si Si O O Si O Si Si O O Si O O O O O Si Hf Hf O Hf Hf O O O Hf O Hf O O O O O O O O O O O Hf Hf O O O O O O O O O O O Hf O O O Hf O Hf Hf O Hf O O Hf O Hf Hf O O Hf O O Hf O O Hf Hf O Hf O O O Hf O Hf O O Hf O O Be O Be Be O Th Be Be O O Be O O O Th O", "tags": "010010000000111110100001100110100011110101010110101010110010011000011110111212122212222222211122112221121221121212111212122211122111212111121221111111111111111111", "positions_angstrom": [[1.001, 0.464, 6.147], [0.936, 9.581, 10.034], [0.733, 9.462, 5.521], [10.414, 1.648, 5.806], [2.826, 7.21, 10.144], [9.079, 9.995, 8.485], [3.467, 5.588, 7.36], [7.79, 6.24, 5.159], [2.524, 7.428, 5.534], [0.857, 7.606, 7.472], [3.625, 1.691, 6.611], [9.263, 5.832, 5.742], [0.819, 0.75, 15.314], [4.255, 7.98, 10.298], [6.27, 2.345, 12.3], [7.935, 4.36, 11.99], [6.646, 6.562, 11.508], [1.061, 4.887, 7.709], [10.394, 0.038, 12.141], [0.24, 6.236, 8.102], [2.949, 3.075, 7.098], [9.174, 3.035, 7.839], [0.988, 7.881, 5.87], [7.859, 5.6, 10.958], [2.292, 3.691, 11.143], [4.939, 6.402, 5.211], [7.831, 2.153, 5.781], [10.338, 1.548, 11.506], [0.404, 6.304, 9.691], [4.55, 7.909, 7.291], [4.811, 1.411, 10.295], [6.599, 3.22, 7.839], [0.977, 0.293, 7.753], [2.572, 4.368, 7.972], [7.696, 2.794, 11.681], [0.039, 0.022, 9.028], [1.483, 6.625, 10.85], [7.464, 9.032, 10.344], [10.41, 6.859, 5.15], [4.515, 8.209, 11.854], [3.802, 6.824, 6.326], [7.704, 2.435, 10.1], [9.294, 2.764, 6.215], [7.933, 4.892, 9.483], [5.089, 1.95, 5.943], [7.653, 7.906, 11.517], [2.639, 3.878, 9.552], [7.906, 3.385, 8.816], [1.154, 2.564, 11.669], [3.947, 0.714, 7.844], [4.287, 0.706, 12.901], [9.305, 6.053, 7.366], [10.244, 1.367, 9.899], [6.349, 5.993, 7.321], [1.836, 5.201, 11.617], [4.766, 1.834, 11.855], [7.565, 9.588, 8.815], [6.233, 4.165, 5.384], [7.697, 8.612, 12.919], [6.339, 5.727, 5.714], [6.504, 0.295, 8.589], [4.915, 0.344, 9.076], [0.988, 9.396, 11.668], [2.498, 0.951, 5.699], [7.126, 8.416, 7.796], [6.422, 2.822, 6.252], [9.533, 4.225, 5.49], [0.876, 7.769, 11.852], [5.384, 7.112, 9.517], [3.625, 3.08, 11.92], [4.322, 9.45, 9.618], [5.906, 7.376, 8.026], [1.57, 3.355, 18.562], [8.787, 5.452, 18.538], [0.011, 4.45, 19.173], [8.852, 7.059, 22.422], [5.641, 3.02, 18.766], [1.848, 8.313, 20.837], [3.799, 5.579, 15.329], [1.851, 0.339, 21.032], [3.6, 9.725, 21.321], [5.35, 8.313, 20.839], [5.624, 7.931, 18.763], [0.104, 5.909, 22.845], [3.6, 3.102, 22.792], [8.851, 5.587, 21.036], [0.101, 8.349, 22.794], [5.349, 3.063, 20.836], [7.097, 3.101, 22.792], [7.1, 8.352, 22.797], [3.602, 0.662, 22.846], [1.677, 9.89, 17.314], [3.671, 4.056, 19.073], [2.161, 7.351, 16.863], [3.601, 4.474, 21.321], [0.101, 9.724, 21.324], [5.428, 9.2, 17.088], [0.005, 6.794, 15.19], [0.101, 3.101, 22.79], [7.1, 0.662, 22.85], [1.851, 3.064, 20.836], [5.127, 1.131, 18.224], [7.468, 7.069, 18.818], [3.601, 5.912, 22.848], [3.513, 9.47, 19.067], [8.85, 8.314, 20.839], [5.353, 0.338, 21.032], [6.966, 0.306, 17.266], [10.084, 7.051, 18.31], [5.35, 5.588, 21.033], [0.185, 9.406, 19.274], [7.1, 9.724, 21.326], [1.962, 4.717, 17.063], [1.852, 7.059, 22.419], [3.853, 5.513, 17.422], [1.625, 3.954, 14.372], [6.296, 2.897, 15.672], [8.85, 0.337, 21.036], [4.554, 3.091, 14.651], [5.351, 1.809, 22.419], [7.01, 9.601, 19.168], [8.85, 1.81, 22.421], [5.35, 7.059, 22.422], [7.099, 5.912, 22.846], [2.771, 1.773, 16.797], [3.689, 0.04, 17.27], [5.639, 6.699, 16.89], [0.101, 0.662, 22.846], [1.852, 1.811, 22.419], [8.419, 5.357, 16.606], [8.632, 9.736, 17.052], [1.838, 8.271, 18.658], [7.099, 4.475, 21.321], [0.54, 1.892, 17.973], [0.102, 4.475, 21.32], [7.738, 7.157, 15.199], [7.098, 4.391, 19.223], [6.37, 0.909, 15.483], [8.923, 8.642, 18.697], [1.853, 5.589, 21.029], [1.78, 5.726, 15.206], [3.597, 8.352, 22.791], [8.85, 3.063, 20.837], [3.966, 9.079, 13.518], [5.556, 8.325, 14.551], [3.342, 10.102, 15.269], [9.055, 6.484, 15.603], [6.382, 4.795, 14.897], [1.143, 1.002, 16.891], [5.513, 8.012, 16.031], [9.032, 2.111, 12.274], [1.103, 8.969, 15.226], [4.827, 4.66, 14.704], [7.065, 8.043, 14.158], [5.186, 3.929, 17.07], [2.551, 7.652, 14.218], [6.96, 5.934, 15.877], [3.835, 6.913, 18.867], [2.106, 9.811, 12.768], [8.898, 6.87, 11.084], [2.55, 1.959, 14.407], [7.221, 2.329, 17.472]]}, "structure_after_r2SCAN": {"cell_angstrom": [10.5, 10.5, 28.0], "elements": "Si O O O O O O O O O Si Si O Si O O O O O Si O O Si Si Si O O Si O O O O O Si Si Si Si O O O Si O Si O O Si O Si O O O O O O O Si Si O O Si O Si Si O O Si O O O O O Si Hf Hf O Hf Hf O O O Hf O Hf O O O O O O O O O O O Hf Hf O O O O O O O O O O O Hf O O O Hf O Hf Hf O Hf O O Hf O Hf Hf O O Hf O O Hf O O Hf Hf O Hf O O O Hf O Hf O O Hf O O Be O Be Be O Th Be Be O O Be O O O Th O", "tags": "010010000000111110100001100110100011110101010110101010110010011000011110111212122212222222211122112221121221121212111212122211122111212111121221111111111111111111", "positions_angstrom": [[1.001, 0.464, 6.147], [0.834, 9.43, 9.957], [0.733, 9.462, 5.521], [10.414, 1.648, 5.806], [2.986, 7.277, 10.31], [9.079, 9.995, 8.485], [3.467, 5.588, 7.36], [7.79, 6.24, 5.159], [2.524, 7.428, 5.534], [0.857, 7.606, 7.472], [3.625, 1.691, 6.611], [9.263, 5.832, 5.742], [1.204, 1.386, 15.38], [4.42, 8.053, 10.428], [6.41, 2.525, 12.198], [8.311, 4.34, 11.93], [6.781, 6.487, 11.596], [1.061, 4.887, 7.709], [10.852, 0.058, 12.28], [0.24, 6.236, 8.102], [2.949, 3.075, 7.098], [9.174, 3.035, 7.839], [0.988, 7.881, 5.87], [7.987, 5.592, 10.94], [2.382, 3.767, 11.121], [4.939, 6.402, 5.211], [7.831, 2.153, 5.781], [10.562, 1.51, 11.566], [0.549, 6.337, 9.678], [4.55, 7.909, 7.291], [4.851, 1.489, 10.272], [6.599, 3.22, 7.839], [0.977, 0.293, 7.753], [2.572, 4.368, 7.972], [7.911, 2.789, 11.649], [0.042, -0.019, 9.018], [1.589, 6.672, 10.87], [7.447, 9.035, 10.338], [10.41, 6.859, 5.15], [4.892, 8.3, 11.942], [3.802, 6.824, 6.326], [7.862, 2.398, 10.08], [9.294, 2.764, 6.215], [7.893, 4.883, 9.471], [5.089, 1.95, 5.943], [7.725, 7.888, 11.473], [2.692, 3.895, 9.536], [7.906, 3.385, 8.816], [1.287, 2.638, 11.692], [3.947, 0.714, 7.844], [4.437, 1.032, 12.97], [9.305, 6.053, 7.366], [10.396, 1.297, 9.973], [6.349, 5.993, 7.321], [1.908, 5.24, 11.612], [4.904, 2.021, 11.789], [7.565, 9.588, 8.815], [6.233, 4.165, 5.384], [7.983, 8.631, 12.837], [6.339, 5.727, 5.714], [6.504, 0.295, 8.589], [4.929, 0.372, 9.08], [1.258, 9.367, 11.53], [2.498, 0.951, 5.699], [7.126, 8.416, 7.796], [6.422, 2.822, 6.252], [9.533, 4.225, 5.49], [0.979, 7.789, 11.896], [5.468, 7.15, 9.554], [3.768, 3.269, 11.884], [4.392, 9.482, 9.66], [5.906, 7.376, 8.026], [1.953, 4.073, 18.674], [9.114, 6.086, 18.616], [0.376, 5.124, 19.254], [9.25, 7.688, 22.488], [6.028, 3.601, 18.824], [2.246, 8.942, 20.904], [4.116, 6.22, 15.408], [2.249, 0.968, 21.099], [3.998, 10.354, 21.388], [5.748, 8.942, 20.906], [5.974, 8.604, 18.807], [0.502, 6.538, 22.912], [3.998, 3.731, 22.859], [9.249, 6.216, 21.102], [0.499, 8.978, 22.861], [5.747, 3.692, 20.903], [7.495, 3.73, 22.858], [7.498, 8.98, 22.864], [4.0, 1.291, 22.912], [2.107, 10.606, 17.441], [4.062, 4.676, 19.148], [2.414, 8.077, 16.947], [3.999, 5.103, 21.388], [0.499, 10.353, 21.39], [5.882, 9.822, 17.053], [0.27, 7.364, 15.341], [0.499, 3.73, 22.857], [7.498, 1.291, 22.917], [2.249, 3.693, 20.903], [5.531, 1.737, 18.193], [7.797, 7.709, 18.929], [3.999, 6.54, 22.915], [4.009, 10.097, 19.093], [9.248, 8.942, 20.906], [5.751, 0.967, 21.098], [7.397, 0.957, 17.265], [10.349, 7.672, 18.289], [5.748, 6.217, 21.099], [0.575, 10.002, 19.34], [7.498, 10.353, 21.392], [2.34, 5.401, 17.17], [2.25, 7.688, 22.486], [4.251, 6.118, 17.485], [1.976, 4.574, 14.463], [6.689, 3.597, 15.724], [9.248, 0.966, 21.103], [4.952, 3.749, 14.674], [5.749, 2.438, 22.486], [7.396, 10.26, 19.209], [9.248, 2.438, 22.488], [5.748, 7.688, 22.488], [7.497, 6.541, 22.912], [3.251, 2.344, 16.739], [4.122, 0.607, 17.2], [5.99, 7.314, 16.976], [0.499, 1.291, 22.913], [2.25, 2.44, 22.486], [8.685, 5.951, 16.696], [9.083, 10.375, 17.1], [2.295, 8.966, 18.751], [7.497, 5.104, 21.388], [1.027, 2.602, 17.99], [0.5, 5.104, 21.387], [8.005, 7.863, 15.401], [7.458, 4.999, 19.299], [6.806, 1.606, 15.5], [9.291, 9.273, 18.767], [2.251, 6.218, 21.096], [2.077, 6.348, 15.271], [3.995, 8.981, 22.858], [9.248, 3.692, 20.904], [4.143, 9.424, 13.434], [5.821, 8.807, 14.526], [3.595, 10.539, 15.256], [9.321, 7.11, 15.74], [6.71, 5.499, 14.97], [1.63, 1.679, 16.938], [5.986, 8.608, 16.023], [9.172, 1.974, 12.271], [1.322, 9.587, 15.47], [5.169, 5.327, 14.742], [7.303, 8.444, 14.147], [5.56, 4.541, 17.145], [2.647, 8.215, 14.254], [7.258, 6.575, 16.024], [4.178, 7.559, 18.905], [2.705, 9.799, 12.007], [8.962, 6.91, 10.904], [2.959, 2.591, 14.461], [7.625, 2.964, 17.541]]}, "run_times": ["melt and quench of 2 cells with the learned potential PET-MAD, 64 runs (162 atoms): 2,350 to 7,315 s each on 4 vCPUs (AMD EPYC, Intel Xeon).", "r²SCAN relaxation, 128 runs (162 atoms): 141 to 1,270 s each on 16 vCPUs (AMD EPYC, Intel Xeon).", "HSE06 single point, 4 runs (162 atoms): 645 to 1,052 s each on 16 vCPUs (AMD EPYC, Intel Xeon)."]}